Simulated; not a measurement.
{"formula": "Ag2Cr3NbS8", "space_group": "P222_1", "property": "magnetic ground state among collinear orders", "method": {"name": "r²SCAN", "program": "dft", "known_error": "On insulators without a U in our tests, it told rightly whether a magnet has a net moment or is an antiferromagnet in 124 of 135, missed measured ordered moments by 0.4 μB on average, and gave an order to 9 of 22 that really have none. Its competing phases and elements may have used any of our builds. Put on one zero, their energies agreed within 0.13 meV per atom in nine of ten, but about one magnetic run in fifty ended in another state."}, "notes": ["The moments are spins alone, and a site's is that within a sphere whose radius is about 0.4 of its atom's shortest bond.", "A label such as Cr1 counts that element's sites, in the structure's order."], "caution": "Some of these results are doubtful; see the notes after them.", "structure": {"cell": {"a": 7.217, "b": 7.299, "c": 10.254}, "sites": [["Ag", "4e", 0.2332, 0.2407, 0.3776], ["Cr", "2a", 0.2544, 0, 0], ["Cr", "2b", 0.2567, 0.5, 0], ["Cr", "2c", 0, 0.7513, 0.25], ["Nb", "2d", 0.5, 0.7299, 0.25], ["S", "4e", 0.0391, 0.2514, 0.9837], ["S", "4e", 0.2441, 0.4833, 0.7622], ["S", "4e", 0.25, 0.0282, 0.7636], ["S", "4e", 0.4816, 0.2491, 0.989]], "relaxed_in": "r²SCAN", "starting_structure": "a calculated one from the Materials Project"}, "values": {"magnetic_order": "antiferromagnetic", "kind_of_order_is_decided_in_this_method": true, "net_moment_μB_per_formula_unit": 0.0, "site_moments_μB": {"Cr1": [2.79, -2.79], "Cr2": [2.77, -2.77], "Cr3": [2.78, -2.78], "S1": [0.09, -0.09], "S2": [0.04, -0.04], "S3": [0.06, -0.06], "S4": [0.04, -0.04]}, "list_of_orders": [{"order": "the ground state's order (spins opposed in none of the Cr1–Cr3 pairs at 3.64 Å, none of the Cr1–Cr2 pairs at 3.65 Å and all of the Cr2–Cr2 pairs at 6.21 Å)", "energy_meV_per_magnetic_atom": -2.5}, {"order": "parallel spins", "energy_meV_per_magnetic_atom": 0}, {"order": "spins opposed in 1/4 of the Cr1–Cr3 pairs at 3.64 Å, none of the Cr1–Cr2 pairs at 3.65 Å and half of the Cr2–Cr2 pairs at 6.21 Å", "energy_meV_per_magnetic_atom": 6.7}, {"order": "spins opposed in all of the Cr1–Cr3 pairs at 3.64 Å, half of the Cr1–Cr2 pairs at 3.65 Å and none of the Cr2–Cr2 pairs at 6.21 Å", "energy_meV_per_magnetic_atom": 32}]}, "ground_state": {"method": "r²SCAN", "program": "dft", "energy_above_hull_meV_per_atom": 10}, "notes_on_the_results": {"notes": ["By their coarse meshes of k-points, the list's energies can be several meV off.", "Spins are parallel out to 3.66 Å, and opposed in all of the Cr2–Cr2 pairs at 6.21 Å and in all of the Cr2–Cr3 pairs at 6.22 Å. The spins form (100) layers 1.8 to 3.5 Å apart, three up and three down.", "This is the lowest state found from 32 collinear starts. The list's distances and energies, per Cr, are from rougher runs with fewer k-points, on the structure relaxed from parallel spins. With the full k-points, and relaxed only where that promised a gain, this state lies 2.1 meV per Cr below parallel spins. Relaxing this order promised next to no gain, so its structure is the one to which the parallel start relaxed. The list leaves out further states, from +11.8 up.", "Calculated moments can open a gap as narrow as this crystal's in one that is really a metal, as r²SCAN's do in TaSe₂, though a real gap may also be wider."]}}